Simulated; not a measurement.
{"what": "Decomposition of AlH(CH3)Br in the gas", "formula": "AlCH4Br", "about": "The first step by which one uncharged molecule falls into two, in the gas, which competes with atomic layer deposition. Routes of several steps, chains of radicals, reactions between molecules and those on surfaces weren't searched, and any of them can be far faster. The molecule is a precursor, a co-reactant or a possible by-product of a cycle that deposits a conductor, and may never have been made. Formulas show which atoms are joined, and no multiple bonds.", "method": {"program": "The DFT code, in Gaussian basis sets, with all electrons and scalar relativity (X2C), but for the values that are marked as in plane waves.", "search": "The learned potential OrbMol-v2 searched each species' shapes, conformers and spins. It also ranked the breaking of every bond outside a ring, and the usual eliminations, in which an atom or group moves through a ring of up to six to another that then leaves. It sought the saddles of up to six with low products. DFT followed the loss of each ligand from a metal, and what the potential found likeliest of the rest. Retro-ene steps, those that break two bonds of a ring, and most within one alkyl group weren't searched.", "structures": "The lowest few forms of each low spin, and the saddles, were relaxed in PBE0-D3(BJ), which also gave the harmonic vibrations. That used x2c-TZVPPall on C and H, and the energies' basis on other atoms.", "energies": "Single points on those structures, each with a search for lower electronic states, in x2c-TZVPPall (quadruple zeta from K on) with added diffuse functions, and with no counterpoise correction. Open shells are unrestricted, and so is a singlet where that lowers it. Each species has the spin that is lowest in ωB97M-V, which is the main method, and a saddle has the molecule's. ωB97M(2) is a double hybrid, which can fail badly for a partly filled d shell.", "CCSD(T)": "On restricted Hartree–Fock orbitals, in x2c-TZVPPall, plus MP2's change on going to x2c-QZVPPall with added diffuse functions. Hf to Hg instead have cc-pwCVTZ-PP and cc-pwCVQZ-PP, with core potentials. The valence is correlated, with any shells just under it. It isn't extrapolated to a complete basis.", "plane_waves": "Four functionals that are used on metals' surfaces are shown for comparison, and enter no rate. They are PAW single points on the same structures and spins, with 10 Å or more between periodic images, and cutoffs centred on 510 or 570 eV. RPBE has no dispersion, and optB88-vdW is close kin to rev-vdW-DF2, so their agreement shows little.", "thermal_terms": "An ideal gas of rigid rotors with unscaled harmonic vibrations, in one conformer. The entropy of modes under about 100 cm⁻¹ is damped by Grimme's formula. All the methods share these terms, and the spin–orbit shift.", "charges_and_bond_orders": "Intrinsic charges come from the DFT code's own form of intrinsic atomic orbitals, and bond orders are Wiberg–Mayer indices in similar orbitals.", "rates": "A channel with a saddle has transition-state theory's rate, with no tunnelling. One without is a rough ceiling, as no path was calculated: the equilibrium constant, times the rate at which its products would rejoin at every collision of hard spheres 5 Å across. That ceiling and kT/h cap every channel. A barrier to rejoining, a change of spin or the need to line up can make the real rate lower by powers of ten. Each is then slowed to 100 Pa of N2 by Lindemann and Hinshelwood's formula, with strong collisions and harmonic states. They're forward rates alone, and an error of 10 kJ/mol changes one 8-fold at 300 °C. The shared entropies' error can be tenfold too, and isn't in the spread."}, "check_against_measurements": "A check on 9 measured activation energies (of β-hydride elimination from alkyls of B, Al and Ga, and of the decay of SiH4, Si2H6 and GeH4) missed its marks, as only 5 gave a saddle in PBE0. With ωB97M-V added for such saddles, 9 of the same cases give one, and ωB97M-V is off by a mean of 10 kJ/mol (6.3%), and most on Si2H6, whose saddle lies under its products. Its changes between like molecules are 83% off, and too few are clear for a verdict. On 36 measured main-group bond enthalpies (nearly all to H, halogens or alkyls, and none of them to Ga or In), ωB97M-V is off by a mean of 10 kJ/mol (3.1%), and passes the marks that were set beforehand. Against 5 measured rates of silanes' and aluminium alkyls' eliminations at high pressure, the rates were off by a mean factor of 18.1 in ωB97M-V, 19.8 in PBE0-D3(BJ) and 86.0 in r²SCAN-D4. As free-energy barriers, in ωB97M-V, 8 differences between them of over 0.2 eV (0.68 on average) were 29% off, and 100% had the right sign. So ωB97M-V missed our pass mark (tenfold, with differences under 50% off and 85% right in sign). No transition metal's rate was checked, nor the slowing at low pressure.", "searched": {"starts_of_the_molecule": 28, "channels_ranked_by_the_learned_potential": 9, "saddles_sought": 4, "saddles_that_it_found": 4}, "channels": [{"reaction": "AlH(CH3)Br → Al(CH3) + HBr", "how": "H and Br join and leave the same Al", "products_less_the_molecule": {"enthalpy_at_298_K_kJ_per_mol": {"ωB97M-V": 266.9, "PBE0-D3(BJ)": 273.8, "r²SCAN-D4": 290.6, "ωB97M(2)": 270.0, "CCSD(T)": 268.3}, "agreement": "They agree on its sign, and span 24 kJ/mol, or 9% of ωB97M-V's.", "the_same_in_plane_waves": {"rev-vdW-DF2": 257.2, "r²SCAN+rVV10": 292.4, "optB88-vdW": 262.5, "RPBE": 247.5}, "PBE0-D3(BJ)_entropy_at_298_K_and_1_bar_J_per_mol_K": 117}, "saddle": {"notes": "It's the lowest of 24 tries with the learned potential, refined in PBE0-D3(BJ). It was followed downhill to both sides in PBE0-D3(BJ).", "over_the_molecule": {"enthalpy_at_298_K_kJ_per_mol": {"ωB97M-V": 281.0, "PBE0-D3(BJ)": 259.8, "r²SCAN-D4": 260.4, "ωB97M(2)": 286.2, "CCSD(T)": 279.4}, "agreement": "They agree on its sign, and span 26 kJ/mol, or 9% of ωB97M-V's.", "the_same_in_plane_waves": {"rev-vdW-DF2": 231.6, "r²SCAN+rVV10": 260.4, "optB88-vdW": 236.9, "RPBE": 232.1}, "PBE0-D3(BJ)_entropy_at_298_K_and_1_bar_J_per_mol_K": 0}, "in_PBE0-D3(BJ)": {"imaginary_wavenumber_cm⁻¹": 462, "breaking": [{"bond": "Al–H", "length_Å": 1.769, "PBE0_order": 0.55}, {"bond": "Al–Br", "length_Å": 2.874, "PBE0_order": 0.61}], "forming": [{"bond": "Br–H", "length_Å": 1.693, "PBE0_order": 0.42}], "atoms_Å": "Al 0.000 0.000 0.000; Br 1.451 0.915 2.306; C 1.487 -0.190 -1.263; H 2.221 -0.898 -0.867; H 1.994 0.772 -1.387; H 1.163 -0.540 -2.246; H -0.075 0.516 1.691"}}, "forward_rate_at_300_°C": {"log10_per_s_in_100_Pa_of_N2": {"ωB97M-V": -12.6, "PBE0-D3(BJ)": -10.7, "r²SCAN-D4": -10.8, "ωB97M(2)": -13.1, "CCSD(T)": -12.5}, "in_ωB97M-V": {"at_high_pressure": {"log10_per_s": -12.6, "Arrhenius_energy_kJ_per_mol": 285, "log10_of_the_prefactor_per_s": 13.3}, "log10_of_the_share_of_10_Pa_of_this_reactant_that_this_step_alone_would_split_at_equilibrium": -7.0}}}, {"reaction": "AlH(CH3)Br → AlHBr + CH3", "how": "a ligand leaves the metal", "products_less_the_molecule": {"enthalpy_at_298_K_kJ_per_mol": {"ωB97M-V": 352.6, "PBE0-D3(BJ)": 330.4, "r²SCAN-D4": 317.2, "ωB97M(2)": 349.3, "CCSD(T)": 342.7}, "agreement": "They agree on its sign, and span 35 kJ/mol, or 10% of ωB97M-V's.", "the_same_in_plane_waves": {"rev-vdW-DF2": 325.4, "r²SCAN+rVV10": 317.6, "optB88-vdW": 322.2, "RPBE": 304.6}, "PBE0-D3(BJ)_entropy_at_298_K_and_1_bar_J_per_mol_K": 143}, "ceiling_on_the_forward_rate_at_300_°C": {"log10_per_s_in_100_Pa_of_N2": {"ωB97M-V": -14.9, "PBE0-D3(BJ)": -13.1, "r²SCAN-D4": -12.1, "ωB97M(2)": -14.7, "CCSD(T)": -14.1}, "in_ωB97M-V": {"at_high_pressure": {"log10_per_s": -14.5, "Arrhenius_energy_kJ_per_mol": 353, "log10_of_the_prefactor_per_s": 17.6}, "log10_of_the_share_of_10_Pa_of_this_reactant_that_this_step_alone_would_split_at_equilibrium": -10.2}}}, {"reaction": "AlH(CH3)Br → Al(CH3)Br + H", "how": "a ligand leaves the metal", "products_less_the_molecule": {"enthalpy_at_298_K_kJ_per_mol": {"ωB97M-V": 354.7, "PBE0-D3(BJ)": 328.4, "r²SCAN-D4": 332.3, "ωB97M(2)": 351.1, "CCSD(T)": 351.3}, "agreement": "They agree on its sign, and span 26 kJ/mol, or 7% of ωB97M-V's.", "the_same_in_plane_waves": {"rev-vdW-DF2": 337.2, "r²SCAN+rVV10": 331.9, "optB88-vdW": 337.7, "RPBE": 317.1}, "PBE0-D3(BJ)_entropy_at_298_K_and_1_bar_J_per_mol_K": 110}, "ceiling_on_the_forward_rate_at_300_°C": {"log10_per_s_in_100_Pa_of_N2": {"ωB97M-V": -16.0, "PBE0-D3(BJ)": -13.6, "r²SCAN-D4": -13.9, "ωB97M(2)": -15.6, "CCSD(T)": -15.6}, "in_ωB97M-V": {"at_high_pressure": {"log10_per_s": -15.9, "Arrhenius_energy_kJ_per_mol": 355, "log10_of_the_prefactor_per_s": 16.4}, "log10_of_the_share_of_10_Pa_of_this_reactant_that_this_step_alone_would_split_at_equilibrium": -11.2}}}, {"reaction": "AlH(CH3)Br → AlH(CH3) + Br", "how": "a ligand leaves the metal", "products_less_the_molecule": {"enthalpy_at_298_K_kJ_per_mol": {"ωB97M-V": 438.5, "PBE0-D3(BJ)": 428.1, "r²SCAN-D4": 432.4, "ωB97M(2)": 441.5, "CCSD(T)": 438.8}, "agreement": "They agree on its sign, and span 13 kJ/mol, or 3% of ωB97M-V's.", "the_same_in_plane_waves": {"rev-vdW-DF2": 421.9, "r²SCAN+rVV10": 433.8, "optB88-vdW": 420.4, "RPBE": 400.7}, "spin–orbit_shift_within_those_kJ_per_mol (only degenerate radicals' and atoms' first-order lowering)": -15.4, "PBE0-D3(BJ)_entropy_at_298_K_and_1_bar_J_per_mol_K": 123}, "ceiling_on_the_forward_rate_at_300_°C": {"log10_per_s_in_100_Pa_of_N2": {"ωB97M-V": -23.6, "PBE0-D3(BJ)": -22.6, "r²SCAN-D4": -23.0, "ωB97M(2)": -23.9, "CCSD(T)": -23.6}, "in_ωB97M-V": {"at_high_pressure": {"log10_per_s": -23.6, "Arrhenius_energy_kJ_per_mol": 438, "log10_of_the_prefactor_per_s": 16.3}, "log10_of_the_share_of_10_Pa_of_this_reactant_that_this_step_alone_would_split_at_equilibrium": -14.7}}}], "these_channels_together": {"conditions": "10 Pa of the vapour in 100 Pa of N2. In ωB97M-V at 300 °C the fastest is AlH(CH3)Br → Al(CH3) + HBr, which has the rate of its saddle. It's for single molecules, with no oligomer counted.", "fastest_of_them_at_300_°C": "the same in every method", "log10_of_the_forward_rate_per_s": {"100 °C": {"ωB97M-V": -26.5, "PBE0-D3(BJ)": -23.5, "r²SCAN-D4": -24.6, "ωB97M(2)": -27.2, "CCSD(T)": -26.3}, "200 °C": {"ωB97M-V": -18.1, "PBE0-D3(BJ)": -15.7, "r²SCAN-D4": -16.1, "ωB97M(2)": -18.7, "CCSD(T)": -17.9}, "300 °C": {"ωB97M-V": -12.6, "PBE0-D3(BJ)": -10.7, "r²SCAN-D4": -10.8, "ωB97M(2)": -13.1, "CCSD(T)": -12.4}, "400 °C": {"ωB97M-V": -8.7, "PBE0-D3(BJ)": -7.1, "r²SCAN-D4": -7.2, "ωB97M(2)": -9.1, "CCSD(T)": -8.6}}, "spread_across_methods_in_powers_of_ten": {"100 °C": 3.7, "200 °C": 2.9, "300 °C": 2.4, "400 °C": 2.0}, "°C_at_which_the_forward_rate_reaches_0.01_per_s": {"ωB97M-V": 690, "PBE0-D3(BJ)": 620, "r²SCAN-D4": 625, "ωB97M(2)": 705, "CCSD(T)": 685}, "°C_at_which_AlH(CH3)Br → Al(CH3) + HBr_alone_would_split_1%_of_10_Pa_of_its_reactant_at_equilibrium": {"ωB97M-V": 705, "PBE0-D3(BJ)": 730, "r²SCAN-D4": 790, "ωB97M(2)": 715, "CCSD(T)": 710}}, "species": [{"species": "AlH(CH3)Br", "spin_in_ωB97M-V": "singlet", "in_PBE0-D3(BJ)": {"ligands": [{"ligand": "Br", "count": 1, "distances_Å": {"Al–Br": [2.262]}, "summed_bond_order": 1.02, "intrinsic_charge_e": -0.33}, {"ligand": "CH3", "count": 1, "distances_Å": {"Al–C": [1.938]}, "summed_bond_order": 0.85, "intrinsic_charge_e": -0.36}, {"ligand": "H", "count": 1, "distances_Å": {"Al–H": [1.578]}, "summed_bond_order": 0.89, "intrinsic_charge_e": -0.23}], "centre's_charge_e": {"intrinsic": 0.92, "Bader": 2.26}, "dipole_moment_D": 1.85, "highest_filled_level_eV": -8.0, "orbital_gap_eV": 6.7, "zero_point_energy_kJ_per_mol": 113.2, "entropy_at_298_K_J_per_mol_K": 322, "atoms_Å": "Al 0.000 0.000 0.000; Br 1.299 0.648 1.734; C 0.869 -0.395 -1.687; H 1.625 -1.174 -1.557; H 1.392 0.488 -2.064; H 0.163 -0.726 -2.452; H -1.549 -0.085 0.287"}}, {"species": "Al(CH3)Br", "spin_in_ωB97M-V": "doublet", "in_PBE0-D3(BJ)": {"ligands": [{"ligand": "Br", "count": 1, "distances_Å": {"Al–Br": [2.282]}, "summed_bond_order": 1.06, "intrinsic_charge_e": -0.32}, {"ligand": "CH3", "count": 1, "distances_Å": {"Al–C": [1.963]}, "summed_bond_order": 0.88, "intrinsic_charge_e": -0.34}], "centre's_charge_e": {"intrinsic": 0.66, "Bader": 1.5}, "atoms_Å": "Al 0.000 0.000 0.000; Br 0.931 -0.292 2.063; C -1.705 -0.919 -0.319; H -1.561 -1.992 -0.167; H -2.436 -0.571 0.416; H -2.099 -0.751 -1.321"}}, {"species": "H", "spin_in_ωB97M-V": "doublet"}, {"species": "AlHBr", "spin_in_ωB97M-V": "doublet", "in_PBE0-D3(BJ)": {"ligands": [{"ligand": "Br", "count": 1, "distances_Å": {"Al–Br": [2.27]}, "summed_bond_order": 1.1, "intrinsic_charge_e": -0.31}, {"ligand": "H", "count": 1, "distances_Å": {"Al–H": [1.602]}, "summed_bond_order": 0.91, "intrinsic_charge_e": -0.21}], "centre's_charge_e": {"intrinsic": 0.51, "Bader": 1.48}, "atoms_Å": "Al 0.000 0.000 0.000; Br 1.221 1.886 0.324; H -1.114 0.080 -1.149"}}, {"species": "CH3", "spin_in_ωB97M-V": "doublet", "in_PBE0-D3(BJ)": {"bond_lengths_Å": {"C–H": [1.08]}, "atoms_Å": "C 0.000 0.000 0.000; H 0.208 0.568 0.894; H -0.318 -1.029 0.076; H 0.110 0.460 -0.970"}}, {"species": "AlH(CH3)", "spin_in_ωB97M-V": "doublet", "in_PBE0-D3(BJ)": {"ligands": [{"ligand": "CH3", "count": 1, "distances_Å": {"Al–C": [1.964]}, "summed_bond_order": 0.89, "intrinsic_charge_e": -0.37}, {"ligand": "H", "count": 1, "distances_Å": {"Al–H": [1.608]}, "summed_bond_order": 0.92, "intrinsic_charge_e": -0.23}], "centre's_charge_e": {"intrinsic": 0.59, "Bader": 1.47}, "atoms_Å": "Al 0.000 0.000 0.000; C 0.299 -1.139 1.571; H 1.376 -1.280 1.717; H -0.171 -2.120 1.511; H -0.079 -0.630 2.465; H 0.662 1.466 0.005"}}, {"species": "Br", "spin_in_ωB97M-V": "doublet"}, {"species": "Al(CH3)", "spin_in_ωB97M-V": "singlet", "in_PBE0-D3(BJ)": {"ligands": [{"ligand": "CH3", "count": 1, "distances_Å": {"Al–C": [1.987]}, "summed_bond_order": 0.87, "intrinsic_charge_e": -0.43}], "centre's_charge_e": {"intrinsic": 0.43, "Bader": 0.8}, "atoms_Å": "Al 0.000 0.000 0.000; C 0.230 0.130 -1.970; H 0.408 -0.853 -2.424; H -0.657 0.555 -2.455; H 1.081 0.768 -2.239"}}, {"species": "HBr", "spin_in_ωB97M-V": "singlet", "in_PBE0-D3(BJ)": {"bond_lengths_Å": {"Br–H": [1.42]}, "atoms_Å": "Br 0.000 0.000 0.000; H 1.057 0.935 -0.142"}}], "relaxed_again_in_plane_waves": {"method": "From the same search, relaxed in rev-vdW-DF2 with the spin held, and with vibrations by finite differences. Its entropy is harmonic, at 1 bar, with softer modes raised to 50 cm⁻¹.", "species": [{"species": "AlH(CH3)Br", "in_rev-vdW-DF2": {"spin": "singlet", "entropy_at_298_K_J_per_mol_K": 324, "wavenumbers_cm⁻¹_(imaginary_as_negative)": "-18 148 364 376 568 644 657 735 1190 1399 1401 1901 2938 3006 3028"}}]}, "run_times": ["search over shapes, conformers and spins, with the learned potential OrbMol-v2, 7 runs (2 to 7 atoms): 10 to 35 s each on 4 vCPUs (AMD EPYC, Intel Xeon).", "rev-vdW-DF2 relaxations and vibrations in plane waves, in the DFT code (7 atoms): 585 s on 8 vCPUs (AMD EPYC).", "single points in four functionals in plane waves, in the DFT code, 11 runs (1 to 7 atoms): 66 to 257 s each on 8 vCPUs (AMD EPYC).", "PBE0-D3(BJ) relaxations and vibrations, in the DFT code, 9 runs (1 to 7 atoms): 3 to 211 s each on 4 vCPUs (AMD EPYC).", "single points in four functionals, with PBE0's charges and bond orders, in the DFT code, 10 runs (1 to 7 atoms): 4 to 96 s each on 4 vCPUs (AMD EPYC).", "survey of the ways to fall apart, with the learned potential OrbMol-v2 (7 atoms): 27 s on 4 vCPUs (Intel Xeon).", "CCSD(T) in a triple-zeta basis, and MP2 in a quadruple-zeta one, in the DFT code, 3 runs (6 to 7 atoms): 9 to 50 s each on 8 vCPUs (AMD EPYC).", "CCSD(T) in a triple-zeta basis, and MP2 in a quadruple-zeta one, in the DFT code, 7 runs (1 to 6 atoms): 2 to 16 s each on 4 vCPUs (AMD EPYC).", "search for a saddle point, with the learned potential OrbMol-v2, 4 runs (7 atoms): 60 to 120 s each on 4 vCPUs (AMD EPYC, Intel Xeon).", "PBE0-D3(BJ) saddle search and vibrations, in the DFT code (7 atoms): 190 s on 4 vCPUs (AMD EPYC)."]}